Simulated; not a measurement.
{"formula": "Sb4Se3SI4", "space_group": "Pm", "property": "relaxed structure and formation energy", "method": {"name": "r²SCAN+rVV10", "program": "our DFT code", "known_error": "On crystals of molecules or chains in our tests, it missed measured formation enthalpies by 0.07 eV per atom and volumes by 3% on average. Its competing phases and elements may have used any of our builds. Put on one zero, their energies agreed within 0.13 meV per atom in nine of ten, but about one magnetic run in fifty ended in another state."}, "notes": ["A learned potential took the relaxation's first steps, and DFT finished it. No distortion of lower symmetry was looked for, except any that an order of spins or orbitals brings, so the crystal may be unstable against one.", "The values with spin–orbit coupling rest on a further run, with no atom moved. All the others leave it out. In our tests on six compounds, our DFT code and VASP differed by 0.01 eV per atom on average in the coupling's effect on the formation energy.", "The hull is built from a list of measured and predicted phases of these elements, in the same method. Most of those were relaxed by a learned potential and then loosely by DFT, which in a few left the potential's cell as it was.", "A label such as Sb1 counts that element's sites, in the structure's order.", "Our list of phases has no other structure of this formula, so none was compared.", "The gap in r²SCAN+rVV10 is typically 20 to 30% too narrow, by our tests.", "With spin–orbit coupling a gap in r²SCAN+rVV10 is usually too narrow, so it needn't be nearer the real one than the gap without."], "values": {"formation_energy_eV_per_atom": -0.367, "energy_above_hull_meV_per_atom": 2, "cohesive_energy_eV_per_atom": 2.72, "band_gap_eV": 1.62, "gap_is_direct": false, "least_direct_gap_eV": 1.67, "density_g_per_cm3": 5.54, "volume_Å3_per_atom": 31.55, "magnetic_order": "none", "formation_energy_with_spin_orbit_eV_per_atom": -0.354, "band_gap_with_spin_orbit_eV": 1.46, "least_direct_gap_with_spin_orbit_eV": 1.5, "dimensions_of_bonding": 1, "is_polar": true, "nearest_neighbours_Å": {"Sb–S": 2.49, "Sb–Se": 2.61, "Sb–I": 3.13}, "neighbours": {"Sb1 and Sb3": "3 Se at 2.61 to 2.81 Å and 2 I at 3.13 to 3.15 Å", "Sb2": "1 Se at 2.61 Å, 2 S at 2.71 Å and 2 I at 3.13 Å", "Sb4": "1 S at 2.49 Å, 2 Se at 2.80 Å and 2 I at 3.13 Å", "Se1, Se2 and Se3": "3 Sb at 2.61 to 2.81 Å", "S": "3 Sb (1 at 2.49 and 2 at 2.71 Å)", "I1, I2, I3 and I4": "2 Sb at 3.13 to 3.15 Å (82° apart)"}, "shortest_distances_of_other_pairs_Å": {"Sb–Sb": 3.9}, "lowest_mixture_of_other_formulas": [{"formula": "SbSeI", "space_group": "Pnma", "share_of_atoms": 0.75, "formation_energy_eV_per_atom": -0.366, "structure_is_from": "the Materials Project"}, {"formula": "SbSI", "space_group": "Pnma", "share_of_atoms": 0.25, "formation_energy_eV_per_atom": -0.379, "structure_is_from": "the Materials Project"}], "energy_above_that_mixture_meV_per_atom": 2}, "structure": {"cell": {"a": 8.787, "b": 4.126, "c": 10.445, "beta": 90.4}, "sites": [["Sb", "1a", 0, 0, 0], ["Sb", "1a", 0.4986, 0, 0.7513], ["Sb", "1b", 0.2316, 0.5, 0.2619], ["Sb", "1b", 0.729, 0.5, 0.5019], ["Se", "1a", 0.2802, 0, 0.0848], ["Se", "1a", 0.7819, 0, 0.6773], ["Se", "1b", 0.9498, 0.5, 0.1767], ["S", "1b", 0.4647, 0.5, 0.586], ["I", "1a", 0.1043, 0, 0.4596], ["I", "1a", 0.5965, 0, 0.3049], ["I", "1b", 0.1334, 0.5, 0.803], ["I", "1b", 0.6232, 0.5, 0.9516]], "relaxed_in": "r²SCAN+rVV10", "before_relaxation": {"source": "a calculated one from the Materials Project", "space_group": "Pm", "cell": {"a": 9.118, "b": 4.177, "c": 10.782, "beta": 90.09}, "sites": [["Sb", "1a", 0, 0, 0], ["Sb", "1a", 0.4987, 0, 0.7505], ["Sb", "1b", 0.2183, 0.5, 0.2576], ["Sb", "1b", 0.7135, 0.5, 0.5023], ["Se", "1a", 0.2704, 0, 0.0851], ["Se", "1a", 0.7723, 0, 0.6725], ["Se", "1b", 0.9466, 0.5, 0.1719], ["S", "1b", 0.4603, 0.5, 0.5904], ["I", "1a", 0.0966, 0, 0.4499], ["I", "1a", 0.5883, 0, 0.3088], ["I", "1b", 0.1236, 0.5, 0.8065], ["I", "1b", 0.6149, 0.5, 0.9431]]}}, "notes_on_the_results": {"notes": ["Through their 3 Se and 2 I, Sb1 and Sb3 each share edges with 4 Sb. Through its 1 Se, 2 S and 2 I, Sb2 shares edges with 4 Sb. Through its 2 Se, 1 S and 2 I, Sb4 shares edges with 4 Sb.", "The strongest bonds, judged by their lengths, form chains, and the shortest contact between those is Se–I at 3.59 Å.", "The formation energy is relative to rhombohedral Sb, trigonal Se, orthorhombic S₈ and solid I₂.", "No moments survive from a start with parallel spins.", "The band gap is indirect, from the zone-boundary point k = (0, 0, 0.5) to the zone-boundary point k = (0.5, 0, −0.5). The least direct gap lies at a point near k = (0.26, 0, −0.37). Here k is in the reciprocal axes of the conventional cell."]}, "run_times": {"relaxation_and_ground_state": ["Our DFT code, r²SCAN+rVV10 single point, 2 runs (12 atoms): 7 s (16 k-points) and 40 s (30 k-points, spin-polarised) on 4 vCPUs (Intel Xeon 6975P-C).", "Our DFT code, r²SCAN+rVV10 relaxation (12 atoms, 30 k-points, 9 steps): 31 s on 4 vCPUs (Intel Xeon 6975P-C).", "Our DFT code, r²SCAN+rVV10 relaxation (12 atoms, 108 k-points, 2 steps): 3 s on one H100 GPU.", "Our DFT code, r²SCAN+rVV10 single point with band energies, 4 runs (12 atoms, 30 k-points): from 15 s (bands at 10 k-points) to 90 s (bands at 83 k-points) on 4 vCPUs, summing to 3.0 min.", "Our DFT code, r²SCAN+rVV10+SOC single point with band energies, 2 runs (12 atoms, 16 k-points): 26 s (with a search for the band edges over many further k-points) and 32 s (bands at 15 k-points) on 16 vCPUs (AMD EPYC).", "Together these used 32 vCPU-minutes and 3 s of an H100."]}}